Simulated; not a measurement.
{"step": "SiH2N(C(CH3)(NCH3))(CH3)* → Me-amd* + SiH2*", "abbreviations": {"Me-amd": "N,N'-dimethylacetamidinate, C4H9N2"}, "face": "CoSi₂(110)", "about": "Part of a network of reactions for the thermal atomic layer deposition of CoSi2 on itself. The slab was cut from the crystal at rev-vdW-DF2's lattice (a = 5.349 Å), and is 7.6 Å thick, with its lowest 60% of atoms held and Co and Si outermost. In rev-vdW-DF2 its surface energy is 16% above that of the lowest face that was tried, (111), at chemical potentials midway between those of the film's equilibria with its two neighbouring solids. In rev-vdW-DF2's tests of this slab with Cl, CO and an adatom, a finer k-mesh than the energies' moved an energy of adsorption by up to 0.03 eV (1.8%), a wider cell (where the site was the same) by 0.02 eV (1.3%), and more held layers by 0.03 eV (1.8%), where the percentages are of those energies' mean size.", "method": "Plane-wave PAW DFT in our DFT code. rev-vdW-DF2 made the structures and vibrations, from starts that learned potentials proposed, and r²SCAN+rVV10, optB88-vdW and RPBE are single points on those structures. optB88-vdW is close kin to rev-vdW-DF2, so their agreement shows little, and RPBE has no dispersion, so it binds large fragments too weakly. A star marks what is adsorbed. Each fragment is alone in its cell on a clean face, where a film that grows is crowded and rough. Energies are electronic, with no zero-point energy unless they say so. The slab is Co30Si60, with its lowest 54 atoms held, in a cell of 1.21 nm² by 25 Å, with a dipole correction. Its k-mesh is 2×2 shifted for structures and 3×3 shifted for energies, which are extrapolated from a Gaussian smearing of 0.2 eV. Each energy had a search for lower electronic states. rev-vdW-DF2's also tested for a magnet, and the other methods have spin only where it found one. Wavenumbers are with the slab held still, so by the reduced mass the stretch of a bond to one of its atoms is too low, by up to about half where that atom is much the lighter. Reactants and products are each at their lowest found, and apart, from runs that aren't among those timed here. Atoms count as bonded within 1.22 times the sum of their covalent radii plus 0.1 Å, and hollows of different stacking aren't told apart.", "search": "The learned potential PET-MAD began 18 scans and 40 guesses with the bonds half made, and refined the lowest, which it also tried at 24 other places. Another learned potential climbed from 32 copies of the lowest tops. DFT tried 2 of the lowest paths, and a lower one may exist. Moves between sites and conformers are taken to be faster than the step. One calculator jumped between all these structures, which is the likely cause of any warning on its trajectory's energy.", "known_errors": ["Against 15 barriers of small molecules on Ru, Rh, Ir and NiAl, derived from measurements (three are those of functionals that match molecular beams, one of them RPBE), the mean absolute error was 0.41 eV (46% of the mean size) in rev-vdW-DF2, 0.50 (55%) in r²SCAN+rVV10, 0.35 (39%) in optB88-vdW and 0.16 (18%) in RPBE. On average rev-vdW-DF2 put the 7 from the gas 0.56 eV (77%) too low, the 5 splittings on the surface 0.29 eV (31%) too low and the 3 recombinations 0.28 eV (22%) too high. In rev-vdW-DF2, 29 differences between them of over 0.2 eV (0.87 on average) were 58% off, and 86% had the right sign. So rev-vdW-DF2 missed our pass mark (0.2 eV and 25%, with differences under 50% off and 85% right in sign). RPBE met it. Trends between faces are barely tested. No measured case had a halogen, a precursor or a large ligand, or was on Mo or a silicide.", "A random 162 steps were searched again on PET-MAD alone, about three times as hard and from another seed. In rev-vdW-DF2 its top was over 0.1 eV lower (about 14% of a typical barrier) in 24, and that much higher in 11. Only 10 of the lower ones were converged saddles that lead to the products, and those were at most 0.5 eV lower.", "As a test of the program alone, VASP made r²SCAN+rVV10 single points on the same structures for 1099 steps of smaller fragments without spin. Its barriers differed from our DFT code's by a mean 0.004 eV (0.6% of their mean size), and by at most 0.03."], "outcome": "The top is a saddle that was converged on DFT's forces, with a negative curvature along its mode. DFT relaxations from its two sides gave the structures before and after it. Those could stop at 0.05 eV/Å, so either may be a shelf and no true minimum.", "top_above_the_reactants_eV": {"rev-vdW-DF2": 0.43, "r²SCAN+rVV10": 0.5, "optB88-vdW": 0.44, "RPBE": 0.29, "range": "0.21 eV, 51% of their mean size (0.07 eV without RPBE)"}, "reaction_energy_eV": {"rev-vdW-DF2": -0.15, "r²SCAN+rVV10": -0.2, "optB88-vdW": -0.06, "RPBE": -0.48, "range": "0.42 eV, 189% of their mean size (0.14 eV without RPBE)", "signs": "agree"}, "rates": {"about": "By transition-state theory, at kT/h over the highest in free energy of the top and the two sides, with no tunnelling, diffusion or count of equivalent paths. Where two fragments meet, a constant is per site, and is to be multiplied by both coverages. The adsorbate's atoms vibrate harmonically on a rigid slab, with imaginary modes and those under 50 cm⁻¹ raised to that, which understates the entropy of what is loosely bound.", "°C": [200, 300, 400], "forward": {"rev-vdW-DF2_zero_point_change_to_the_top_eV": 0.02, "rev-vdW-DF2_prefactor_over_the_top_at_300_°C_per_s": "1.9e+13", "log10_rate_constant_per_s": {"rev-vdW-DF2": [8.5, 9.4, 10.0], "r²SCAN+rVV10": [7.7, 8.7, 9.4], "optB88-vdW": [8.3, 9.2, 9.9], "RPBE": [9.9, 10.5, 11.0], "range": [2.2, 1.8, 1.6], "range_without_RPBE": [0.8, 0.7, 0.6]}}, "backward": {"rev-vdW-DF2_zero_point_change_to_the_top_eV": 0.03, "rev-vdW-DF2_prefactor_over_the_top_at_300_°C_per_s": "1.4e+12", "log10_rate_constant_per_s": {"rev-vdW-DF2": [5.7, 6.8, 7.6], "r²SCAN+rVV10": [4.3, 5.7, 6.7], "optB88-vdW": [6.6, 7.6, 8.2], "RPBE": [3.7, 5.2, 6.2], "range": [2.9, 2.4, 2.0], "range_without_RPBE": [2.3, 1.9, 1.5]}}}, "in_rev-vdW-DF2": {"apart": {"SiH2N(C(CH3)(NCH3))(CH3)*": "N to 1 Si; C to 1 Si; Si to 1 Co and 1 Si; H to 1 Co", "Me-amd*": "N to 1 Co; N to 1 Si", "SiH2*": "Si to 1 Co and 2 Si; H to 1 Co"}, "along_the_path": {"before": {"eV_against_the_top_on_the_structures_mesh": -0.04, "parting_N11–Si16_Å": 1.98, "bonded": "N to 1 Si; N to 1 Co; Si to 1 Co and 1 Si"}, "top": {"eV_against_the_top_on_the_structures_mesh": 0.0, "parting_N11–Si16_Å": 2.3, "bonded": "N to 1 Si; N to 1 Co; Si to 1 Co and 1 Si"}, "after": {"eV_against_the_top_on_the_structures_mesh": -0.09, "parting_N11–Si16_Å": 2.8, "bonded": "N to 1 Si; N to 1 Co; Si to 1 Co and 1 Si"}}, "at_the_top": {"bonds_to_the_slab_Å": {"N5–Si(s)": [1.87], "N11–Co(s)": [2.02], "Si16–Si(s)": [2.32], "Si16–Co(s)": [2.33]}, "own_bonds_Å": {"C1–N5": 1.47, "N5–C6": 1.34, "C6–C7": 1.5, "C6–N11": 1.34, "N11–C12": 1.47, "N11–Si16": 2.3, "Si16–H17": 1.5, "Si16–H18": 1.49}, "bader_charge_e": -0.47, "bader_charges_e": {"C1": 0.3, "N5": -1.39, "C6": 1.0, "C7": 0.02, "N11": -1.16, "C12": 0.3, "Si16": 1.5}, "work_function_eV": {"clean": 5.09, "with_it": 3.78}, "d_band_centre_of_the_bonded_atoms_when_clean_eV": -1.17, "largest_move_of_a_slab_atom_Å": 0.32, "wavenumbers_cm-1": "122i 65 104 116 128 139 173 210 225 251 255 262 306 336 363 414 445 518 527 561 618 742 815 913 953 1002 1018 1081 1090 1112 1132 1143 1347 1362 1375 1405 1412 1428 1434 1442 1443 1457 1484 2082 2128 2915 2923 2942 2984 2985 3006 3016 3022 3072", "structure_Å": "C1 0.00 0.00 2.48; H2 1.07 0.20 2.62; H3 -0.40 0.78 1.82; H4 -0.52 0.07 3.45; N5 -0.24 -1.30 1.85; C6 -0.09 -2.42 2.59; C7 0.65 -2.36 3.89; H8 1.26 -1.46 3.97; H9 1.30 -3.24 4.00; H10 -0.06 -2.37 4.74; N11 -0.65 -3.56 2.17; C12 -0.43 -4.76 3.00; H13 -0.72 -4.59 4.05; H14 0.62 -5.09 2.96; H15 -1.04 -5.58 2.60; Si16 -2.92 -3.31 1.91; H17 -2.77 -2.28 2.99; H18 -3.59 -4.50 2.52; Si(s) -0.84 -1.36 0.08; Co(s) -1.30 -3.67 0.27; Si(s) -3.29 -2.11 -0.04"}}, "run_times": ["a search for a fragment's poses with the learned potential PET-MAD (108 atoms): 1,464 s on 16 vCPUs (Intel Xeon).", "a search for a step's saddles with the learned potential PET-MAD (108 atoms): 2,622 s on 16 vCPUs (AMD EPYC).", "rev-vdW-DF2 search for a saddle and its ends in our DFT code, with the learned potential PET-MAD choosing the steps (108 atoms): 1,023 s on 16 vCPUs (AMD EPYC).", "rev-vdW-DF2 relaxation of a slab in our DFT code (90 atoms): 25 s on 16 vCPUs (AMD EPYC).", "rev-vdW-DF2 single point on a slab in our DFT code, with a search for lower electronic states, 3 runs (90 to 108 atoms): 59 to 470 s each on 16 vCPUs (AMD EPYC, Intel Xeon).", "r²SCAN+rVV10 single point on a slab in our DFT code, with a search for lower electronic states, 2 runs (90 to 108 atoms): 132 to 322 s each on 16 vCPUs (AMD EPYC, Intel Xeon).", "optB88-vdW single point on a slab in our DFT code, with a search for lower electronic states, 2 runs (90 to 108 atoms): 143 to 154 s each on 16 vCPUs (Intel Xeon).", "RPBE single point on a slab in our DFT code, with a search for lower electronic states, 2 runs (90 to 108 atoms): 38 to 69 s each on 16 vCPUs (AMD EPYC, Intel Xeon).", "searches for saddles and their ends with a learned potential, and not DFT (108 atoms): 12 s on one shared H100.", "rev-vdW-DF2 force constants of an adsorbate by finite differences in our DFT code, 3 runs (108 atoms): 553 to 715 s each on 16 vCPUs (AMD EPYC, Intel Xeon)."]}